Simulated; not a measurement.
{"formula": "Sr6CaZr(BO3)6", "space_group": "R-3", "property": "point defect", "of": {"defect": "Ca vacancy"}, "method": {"name": "r²SCAN supercell at one k-point, searched from several starting structures in PBEsol, corrected for its size, and set against HSE06's band edges", "program": "VASP 6.6.1, with our DFT code for the band edges and the permittivity, and pydefect 0.10.1 for the correction"}, "notes": ["Charges from +2 to −2 were calculated, in a supercell of 128 atoms whose images lie 12.3 Å apart. There, at one mean-value k-point, away from Γ, VASP relaxed 31 defect structures with PBEsol, and then, with r²SCAN, the best at each charge that the defect held. A relaxation stops, often at its first step in the second functional, once it is predicted to gain under 4 meV more in the first or 8 meV in the second, and that gain is counted. One that runs out of steps may have up to 50 meV left. The size correction (after Kumagai and Oba) uses a static permittivity of 11.7 to 12.0 by axis.", "Only the nearest neighbours are listed, so longer bonds may be left out.", "The remaining notes are on the crystal's structure and ground state.", "The gap in r²SCAN is typically 20 to 30% too narrow, by our tests."], "caution": "Some of these results are doubtful; see the notes after them.", "values": {"stable_charges": null, "transition_levels": null, "formation_energy_with_fermi_level_at_valence_band_top_eV": null, "formation_energy_with_fermi_level_in_mid_gap_eV": null}, "structure": {"cell": {"a": 12.298, "c": 9.349}, "sites": [["Sr", "18f", 0.0365, 0.4664, 0.3133], ["Ca", "3a", 0, 0, 0], ["Zr", "3b", 0, 0, 0.5], ["B", "18f", 0.0598, 0.1968, 0.2371], ["O", "18f", 0.006, 0.264, 0.1906], ["O", "18f", 0.0353, 0.8673, 0.1531], ["O", "18f", 0.0449, 0.1601, 0.3819]], "relaxed_in": "r²SCAN", "starting_structure": "a calculated one from the Materials Cloud three-dimensional crystals database, as copied in the data set Massive Atomic Diversity"}, "ground_state": {"method": "r²SCAN", "program": "our DFT code", "energy_above_hull_meV_per_atom": 0, "magnetic_order": "none"}, "notes_on_the_results": {"notes": ["The band edges are HSE06's, by our DFT code, 6.1 eV apart. Aligned by the mean electrostatic potential, HSE06's valence-band top lies 0.84 eV below r²SCAN's, and its conduction-band bottom 0.39 eV above r²SCAN's, whose gap is 4.85 eV with the supercell's settings. Unless it is said below, a deep level stays put while those edges move, so its depth changes by that edge's shift.", "The defect's levels aren't settled, since at a charge of +2 and 0 a run didn't finish or didn't settle.", "The study goes on without counting those runs of the defect, so none of the numbers below is settled. That leaves no calculated state at a charge of +2, though one there may be stable. It may lie far lower, so any formation energy below may be far too high, and any charge beyond those that were calculated is a guess. As the Fermi level rises through the gap, the defect's charge goes from +1 to −1, then −2. (+1/−1) isn't settled: it comes out 1.00 eV above the valence-band top and 5.08 eV below the conduction-band bottom, but would move towards the trapped hole's level by as much as that one is too deep, divided by its change of charge. The crossing (+1/−2) doesn't depend on that, and lies 1.32 eV above the valence-band top. (−1/−2) lies 1.95 eV above the valence-band top and 4.13 eV below the conduction-band bottom: its hole traps itself on a pair of O that were 2.41 Å apart. That comes from the closed shell's own orbital, counted from the band edge, which avoids the self-interaction that spreads such a carrier. This level moves with that edge, so HSE06's shift is no part of its depth.", "At a charge of −2, its 6 nearest O (at first 2.37 Å away) move about 0.3 Å outwards. At a charge of +1, with one unpaired electron and 89% of the atoms' spin on two O, one O atom nearby moves 1.5 Å, and then has 1 O at 1.34 Å, while one other O atom moves 0.8 Å towards the site. At a charge of −1 the defect has the trapped hole. It is shared by two O, which close from 2.41 to 2.24 Å and hold 64% and 26% of its orbital.", "Formation energy, not settled: 1.40 eV with the Fermi level in mid-gap (3.54 eV at the valence-band top and −4.68 eV at the conduction-band bottom), under the conditions of growth that favour the defect most, with a chemical potential, counted from the element at 0 K, of −6.02 eV for Ca, in equilibrium with O₂ gas at 1000 K and 1 bar, solid Sr₃(BO₃)₂ from the Materials Project, solid SrZr(BO₃)₂ from OQMD and solid SrB₂O₄ from the Materials Project. Under the conditions that favour it least, it costs 3.47 eV more. Where the energy is below zero, the defect would form until it had moved the Fermi level.", "At a charge of −1 the defect can capture an electron from the conduction-band bottom, which frees 4.13 eV. Its luminescence isn't settled, since its levels aren't, so these numbers are only for information. The atoms then move, by 3.0 amu^½ Å in mass-weighted distance, and give 1.43 eV to phonons, so the emission peaks at 2.70 eV. Of that relaxation, 0.39 eV is the correction for the cell's size, mostly for the ions' polarisation beyond it. The motion and its forces are only those within the cell. By the forces that set off that motion, the phonons' mean energy is 82 meV, and so the Huang–Rhys factor is 17. That makes the band 0.81 eV wide at half its height in the cold, and 0.84 eV at 300 K. The two states' parabolas cross 1.3 eV up, which is the classical barrier to capture without light. Any error in HSE06's gap passes into these energies.", "At a charge of +2 and 0 at least one starting structure didn't settle, or rearranged the whole cell, and is left out. At a charge of 0 or above, the vacancy's holes can bond the anions around it in many ways. So further starting structures brought those anions together, or moved one towards the empty site. The most promising new structures, if any, were also relaxed in r²SCAN, and count where it finds them clearly lower. A still lower one isn't ruled out."], "on_the_method": {"known_error": "This sort of defect wasn't checked systematically, but donors' levels deeper than 0.1 eV were 0.4 eV from measured ones on average, and anion vacancies' 0.6 eV; formation energies were 0.5 eV off for Schottky and Frenkel pairs, nearly all in halides, and a like calculation of neutral oxygen vacancies was 0.8 eV off."}}, "run_times": {"this_property": ["Our DFT code, r²SCAN single point (32 atoms, 3×3×3 k-mesh): 9 s on 4 vCPUs (Intel Xeon 6975P-C).", "Our DFT code, HSE06 single point with band energies (32 atoms, 3×3×3 k-mesh, bands at 1 k-point): 1.8 min on 16 vCPUs (AMD EPYC).", "Our DFT code, r²SCAN single point with band energies (32 atoms, 54 k-points, bands at 4 k-points): 10 s on 16 vCPUs (AMD EPYC).", "Our DFT code, r²SCAN DFPT Γ-point phonons, permittivity and Born charges with their ground state (32 atoms, 3×3×3 k-mesh, further k-points of its own for the field's response): 59 s on 16 vCPUs (AMD EPYC).", "pydefect, finite-size charge corrections, 34 runs: 2 to 5 s each on 4 vCPUs, summing to 98 s.", "Its runs, timed or not, include those on the perfect crystal, and any on an element, but not those behind its hull of competing phases."]}}